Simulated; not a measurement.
{"formula": "Cs2RbPtO2", "space_group": "Pnnm", "property": "electric field gradients and quadrupole couplings", "method": {"name": "r²SCAN+rVV10", "program": "dft", "known_error": "In our tests on 74 crystals, none a known magnet or with a U, 83 quadrupole couplings lay typically 10% from the measured ones, but small ones can be far off, and in four salts with nearly degenerate d orbitals Fe's Mössbauer splittings were mostly 1.6 to 3 times too large."}, "notes": ["The gradients are for atoms at rest. Vzz is the tensor's principal value of largest size. A coupling is the size of eQVzz/h, for the isotope's tabulated quadrupole moment Q (Stone, IAEA, INDC(NDS)-0833, 2021).", "Spin–orbit coupling is left out, which can move the gradients at and beside Pt. In our tests it moved some heavy elements' by next to nothing, and Bi's in Bi₂Se₃ by over half.", "The gradients are those of the magnetic state, whose order, uneven filling of the orbitals or slight distortion can give a site a gradient or an asymmetry that the structure's symmetry forbids. Where it makes a site's atoms differ, the largest is given. An NQR line leaves out the hyperfine field of that order, which would split it.", "The remaining notes are on the crystal's structure and ground state.", "Without a U, the gap in r²SCAN+rVV10 of a compound with moments on an open d shell can be several times too narrow.", "The magnetic orders were compared without spin–orbit coupling, which is strong on Pt, and can change which is lowest.", "r²SCAN+rVV10 can choose the wrong magnetic order, or give one to a crystal that really has none."], "caution": "Some of these results are doubtful; see the notes after them.", "values": {"sites": {"Cs": {"Vzz_1e21_V_per_m2": -12.1, "asymmetry": 0.82, "isotope": "133Cs", "quadrupole_coupling_size_MHz": 1.0, "highest_NQR_line_MHz": 0.199}, "Rb": {"Vzz_1e21_V_per_m2": 13.1, "asymmetry": 0.4, "Vzz_axis": "at 80° to its shortest bond (to O)", "isotope": "87Rb", "quadrupole_coupling_size_MHz": 42.3, "highest_NQR_line_MHz": 21.7}, "Pt": {"Vzz_1e21_V_per_m2": null}, "O": {"Vzz_1e21_V_per_m2": -8.45, "asymmetry": 0.02, "isotope": "17O", "quadrupole_coupling_size_MHz": 5.23, "highest_NQR_line_MHz": 1.57}}}, "structure": {"cell": {"a": 6.195, "b": 11.28, "c": 4.574}, "sites": [["Cs", "4g", 0.3955, 0.2351, 0], ["Rb", "2a", 0, 0, 0], ["Pt", "2c", 0, 0.5, 0], ["O", "4g", 0.2534, 0.6009, 0]], "relaxed_in": "r²SCAN+rVV10", "starting_structure": "a calculated one from the Alexandria database"}, "ground_state": {"method": "r²SCAN+rVV10", "program": "dft", "energy_above_hull_meV_per_atom": 20, "magnetic_order": "antiferromagnetic"}, "notes_on_the_results": {"notes": ["In 10²¹ V/m², Vzz comes out as +54.6 (asymmetry 0.56) at Pt. That isn't given as a value, since it's what is left of large parts that cancel, on which our codes have disagreed.", "Where the asymmetry is near 1, Vzz's sign and axis say little."]}, "run_times": {"this_property": ["r²SCAN+rVV10 single point with electric field gradients (24 atoms, 60 k-points, spin-polarised): 60 s on 16 vCPUs (Intel Xeon)."]}}